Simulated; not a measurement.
{"formula": "Rb4Ce3PuSe8", "space_group": "R-3m", "property": "electric field gradients and quadrupole couplings", "method": {"name": "r²SCAN+rVV10", "program": "dft", "known_error": "In our tests on 74 crystals, none a known magnet or with a U, 83 quadrupole couplings lay typically 10% from the measured ones, but small ones can be far off, and in four salts with nearly degenerate d orbitals Fe's Mössbauer splittings were mostly 1.6 to 3 times too large."}, "notes": ["The gradients are for atoms at rest. Vzz is the tensor's principal value of largest size. A coupling is the size of eQVzz/h, for the isotope's tabulated quadrupole moment Q (Stone, IAEA, INDC(NDS)-0833, 2021). A site's number counts its element's sites in the structure's order.", "Spin–orbit coupling is left out, which can move the gradients at and beside Ce and Pu. In our tests it moved some heavy elements' by next to nothing, and Bi's in Bi₂Se₃ by over half.", "The remaining notes are on the crystal's structure and ground state.", "r²SCAN leaves the 4f electron of trivalent Ce at the Fermi level, which can make an insulator a metal. A partly filled 4f shell has several states in r²SCAN, and a calculation can end in one that is up to 0.1 eV per atom above the lowest.", "A partly filled 5f shell has several states in r²SCAN, and a calculation can end in one that is up to 0.1 eV per atom above the lowest, with another gap and another ranking of the magnetic orders.", "r²SCAN puts the filled 5f levels of plutonium too high and the empty ones too low, so the real gap may be much wider than r²SCAN's.", "r²SCAN+rVV10 can choose the wrong magnetic order, or give one to a crystal that really has none."], "caution": "The crystal's structure or ground state is in some doubt; see the notes after the results.", "structure": {"cell": {"a": 8.757, "c": 23.589}, "sites": [["Rb", "3a", 0, 0, 0], ["Rb", "9e", 0.5, 0, 0], ["Ce", "9d", 0.5, 0, 0.5], ["Pu", "3b", 0, 0, 0.5], ["Se", "6c", 0, 0, 0.2346], ["Se", "18h", 0.1651, 0.8349, 0.567]], "relaxed_in": "r²SCAN+rVV10", "starting_structure": "a calculated one from the Alexandria database"}, "values": {"sites": {"Rb1": {"Vzz_1e21_V_per_m2": -4.04, "asymmetry": 0.01, "Vzz_axis": "along c", "isotope": "87Rb", "quadrupole_coupling_size_MHz": 13.0, "highest_NQR_line_MHz": 6.52}, "Rb2": {"Vzz_1e21_V_per_m2": -4.25, "asymmetry": 0.06, "Vzz_axis": "along c", "isotope": "87Rb", "quadrupole_coupling_size_MHz": 13.7, "highest_NQR_line_MHz": 6.86}, "Ce": {"Vzz_1e21_V_per_m2": null}, "Pu": {"Vzz_1e21_V_per_m2": null}, "Se1": {"Vzz_1e21_V_per_m2": 0.61, "asymmetry": 0.07}, "Se2": {"Vzz_1e21_V_per_m2": 1.78, "asymmetry": 0.38}}}, "ground_state": {"method": "r²SCAN+rVV10", "program": "dft", "energy_above_hull_meV_per_atom": 0, "magnetic_order": "ferrimagnetic"}, "notes_on_the_results": {"notes": ["In 10²¹ V/m², Vzz comes out as +3.77 (asymmetry 0.15) at Ce and +10.7 (asymmetry 0.56) at Pu. That isn't given as a value, since the f shell may be partly filled, and this calculation can't be relied on for which of its orbitals are filled.", "The gradients are those of the magnetic state, whose order, uneven filling of the orbitals or slight distortion can give a site a gradient or an asymmetry that the structure's symmetry forbids. Where it makes a site's atoms differ, the largest is given. Vzz runs from +1.00 to +1.78 at Se2. An NQR line leaves out the hyperfine field of that order, which would split it.", "The remaining notes are on the crystal's structure and ground state.", "The ground state's moments on plutonium are the spins alone, without the orbital moments that spin–orbit coupling brings. The real moments on plutonium, and their order, may be quite different, or they may vanish."]}, "run_times": {"this_property": ["r²SCAN+rVV10 single point with electric field gradients, with its SCF unconverged (16 atoms, 108 k-points, spin-polarised): 5.4 min on 16 vCPUs (AMD EPYC).", "r²SCAN+rVV10 single point with electric field gradients, 2 runs (16 atoms, 108 k-points, spin-polarised): 2.3 to 17 min each on 16 vCPUs.", "Together these used 6.6 vCPU-hours."]}}